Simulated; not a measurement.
{"formula": "Ba5Bi2O10", "space_group": "Cc", "property": "Seebeck coefficient against doping and temperature", "of": {"carriers": "holes"}, "method": {"name": "Boltzmann equation at a constant relaxation time, on HSE06's bands with spin–orbit coupling, as our own script fitted them to its levels and r²SCAN's", "program": "The DFT code and BoltzTraP2 26.3.1", "known_error": "In our only tests with gaps over 1 eV in r²SCAN, on three oxides and TiCoSb, whose gaps reach 2.2 eV, it fell short of all 14 measured coefficients, typically by a third. Our checks add no k-points between the lines that a note describes, so a value can occasionally be off by several times what they show, above all where many bands cross near an edge, as in a supercell."}, "notes": ["Each mass is that of one parabolic band with as many holes and the same conductivity or Seebeck coefficient.", "The values without an axis are for grains of all orientations side by side. In so low a symmetry the axes are the conductivity's principal ones, which are found anew at each doping and temperature.", "While one sign of carrier conducts, the coefficient depends on how the relaxation time changes with energy, and not on its length. The second set of values has scattering in proportion to the density of states, which in doped crystals missed measurements by more, nearly always falling short, and sometimes had the wrong sign.", "Doping only moves the Fermi level in the static crystal's bands, which is crude at 10²¹ per cm³. Phonon drag and polarons are left out, and whether the crystal can be so doped or so heated isn't calculated.", "The remaining notes are on the crystal's structure and ground state.", "The gap in r²SCAN is typically 20 to 30% too narrow, by our tests."], "caution": "Some of these results are doubtful; see the notes after them.", "values": {"net_doping_per_cm3": [1e+18, 1e+19, 1e+20, 1e+21], "seebeck_coefficient_microvolt_per_K": {"300 K": [796, 598, 399, 203], "600 K": [863, 665, 466, 269], "900 K": [874, 675, 477, 276]}, "seebeck_coefficient_with_scattering_by_density_of_states_microvolt_per_K": {"300 K": [813, 615, 417, 227], "600 K": [886, 688, 490, 292], "900 K": [890, 692, 493, 292]}, "seebeck_coefficient_by_axis_microvolt_per_K": {"best conducting": {"300 K": [null, null, null, null], "600 K": [878, 680, 483, 295], "900 K": [898, 700, 501, 300]}, "second": {"300 K": [831, 633, 435, 241], "600 K": [872, 674, 476, 275], "900 K": [870, 672, 473, 271]}, "third": {"300 K": [854, 656, 458, 263], "600 K": [null, null, null, null], "900 K": [null, null, null, null]}}, "conductivity_over_relaxation_time_1e18_per_ohm_m_s": {"300 K": [0.00067, 0.0067, 0.067, 0.6], "600 K": [0.00054, 0.0054, 0.053, 0.52], "900 K": [0.00048, 0.0048, 0.048, 0.47]}, "conductivity_over_relaxation_time_by_axis_1e18_per_ohm_m_s": {"best conducting": {"300 K": [null, null, null, null], "600 K": [0.00071, 0.0071, 0.071, 0.7], "900 K": [0.00071, 0.0071, 0.071, 0.72]}, "second": {"300 K": [0.0005, 0.005, 0.05, 0.48], "600 K": [0.00049, 0.0049, 0.049, 0.49], "900 K": [0.00044, 0.0044, 0.044, 0.44]}, "third": {"300 K": [0.00041, 0.0041, 0.041, 0.4], "600 K": [null, null, null, null], "900 K": [null, null, null, null]}}, "fermi_level_below_the_valence_band_top_eV": {"300 K": [-0.2, -0.14, -0.08, -0.01], "600 K": [-0.43, -0.31, -0.19, -0.07], "900 K": [-0.67, -0.5, -0.32, -0.13]}, "conductivity_mass_in_electron_masses": {"300 K": [42, 42, 42, 47], "600 K": [53, 53, 53, 54], "900 K": [59, 59, 59, 60]}, "seebeck_mass_in_electron_masses": {"300 K": [10, 10, 10, 9.9], "600 K": [8.8, 8.8, 8.7, 8.5], "900 K": [6.3, 6.3, 6.3, 6.0]}, "highest_power_factor_over_relaxation_time_1e10_W_per_m_K2_s": {"300 K": 2.5, "600 K": 3.8, "900 K": 3.6}, "doping_at_that_power_factor_per_cm3": {"300 K": 1e+21, "600 K": 1e+21, "900 K": 1e+21}, "seebeck_coefficient_at_that_power_factor_microvolt_per_K": {"300 K": 203, "600 K": 269, "900 K": 276}, "gap_of_these_bands_eV": 2.81}, "structure": {"cell": {"a": 6.254, "b": 10.869, "c": 18.474, "beta": 88.55}, "sites": [["Ba", "4a", 0, 0.0088, 0], ["Ba", "4a", 0.0223, 0.0145, 0.7442], ["Ba", "4a", 0.0226, 0.3175, 0.8951], ["Ba", "4a", 0.0475, 0.3409, 0.3507], ["Ba", "4a", 0.505, 0.1685, 0.6235], ["Bi", "4a", 0.0241, 0.3473, 0.7042], ["Bi", "4a", 0.4951, 0.1716, 0.0416], ["O", "4a", 0.0899, 0.4811, 0.2439], ["O", "4a", 0.182, 0.2136, 0.4779], ["O", "4a", 0.2532, 0.3829, 0.6112], ["O", "4a", 0.2119, 0.2353, 0.0032], ["O", "4a", 0.2562, 0.2541, 0.7586], ["O", "4a", 0.2699, 0.1843, 0.2745], ["O", "4a", 0.3157, 0.067, 0.1256], ["O", "4a", 0.4463, 0.4184, 0.3729], ["O", "4a", 0.5182, 0.0174, 0.9781], ["O", "4a", 0.4655, 0.3077, 0.132]], "relaxed_in": "r²SCAN", "starting_structure": "a guess, made by putting other elements into another crystal's structure, and relaxing or resizing it with learned potentials"}, "ground_state": {"method": "r²SCAN", "program": "dft", "energy_above_hull_meV_per_atom": 5, "magnetic_order": "none"}, "notes_on_the_results": {"notes": ["The holes are so heavy that they may hop rather than move in bands, which the calculation assumes.", "The bands are r²SCAN's, corrected by a fit to HSE06's own levels at 34 k-points. Near the edges the fit misses a point that is left out of it by about 3 meV, on average.", "The bands have a gap of 2.81 eV, against a gap of 1.89 eV in r²SCAN with spin–orbit coupling.", "The sums count the calculated bands' states within 1.2 eV of the band edges, with BoltzTraP2's limit on the Fermi function's argument (fd._FD_XMAX) set to 60. For the second set, our script finds the mean squared velocity at each energy in bins of 0.005 meV, on up to eight randomly shifted k-meshes.", "BoltzTraP2 interpolated the bands from 605 k-points that symmetry leaves distinct, and misses further points near the edges by about 1 meV. The crystal's lattice planes lie up to 18.5 Å apart, so each k-point near a band edge was put on a line of 16 across the zone, at right angles to those planes. As a check, the sums were repeated with lines of half as many, and with a Fourier series that is smoother from one line to the next, each time with other random shifts. That changes the given tables of Seebeck coefficients and conductivities by 4% or less, with a coefficient's size taken as at least 86 μV/K and at most 500. Any that it changes by over 5%, or doesn't give, is null, as is an axis's coefficient wherever its conductivity is. So is any mass or power factor that rests on one, or itself changes by over 10%, or whose best doping isn't settled.", "The highest power factor is sought among the dopings of 10¹⁷ to 10²¹ per cm³ that give the coefficient the carriers' own sign, and leave the Fermi level within 0.5 eV of the gap. At 300, 600 and 900 K it is still rising at one of those limits.", "The remaining notes are on the crystal's structure and ground state.", "The crystal's relaxation moved far from the starting structure."]}, "run_times": {"this_property": ["r²SCAN+SOC single point with band energies, 5 runs (34 atoms, 16 k-points): from 34 s (bands at 4 k-points) to 2.5 min (bands at 52 k-points) on 16 vCPUs, summing to 6.3 min.", "Gaussian-process model of a hybrid's correction to the bands, 3 runs: 1 to 2 s each on 4 vCPUs (Intel Xeon), summing to 4 s.", "HSE06+SOC single point with band energies, 5 runs (34 atoms, 9 k-points, bands at 6 k-points, light settings): 4.3 to 8.8 min each on 32 vCPUs, summing to 26 min.", "r²SCAN+SOC single point with band energies, 10 runs (34 atoms, 16 k-points): from 1.9 min (bands at 55 k-points) to 14 min (bands at 56 k-points) on 16 vCPUs (Intel Xeon), summing to 60 min.", "BoltzTraP2, band interpolation and Boltzmann transport, 3 runs (34 atoms, 44 bands): from 44 s (305 irreducible k-points) to 1.8 min (605 irreducible k-points) on 4 vCPUs (Intel Xeon), summing to 3.9 min.", "Together these used 32 vCPU-hours."]}}